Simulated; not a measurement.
{"molecule": "Hf(NMe2)3(O2CH)", "what": "How tris(dimethylamido)(formato)hafnium ionises, takes up an electron and breaks into ions, in the gas", "formula": "C7H19HfN3O2", "ligands": {"NMe2": "dimethylamido", "O2CH": "formato"}, "about": "Each species is calculated as one molecule in vacuum, in its lowest form found. Molecules are chosen to fill series, and some have never been made.", "series": ["The ions of M(NMe2)3(O2CH), in the gas", "The ions of Hf(NMe2)3X, in the gas", "Ions by the loss of NMe2 from M(NMe2)3(O2CH), in the gas", "Ions by the loss of NMe2 from Hf(NMe2)3X, in the gas", "Ions by the loss of O2CH from M(NMe2)3(O2CH), in the gas", "Ions by the loss of X from Hf(NMe2)3X, in the gas"], "method": {"program": "PySCF 2.15.1, with density fitting. Our own code converges most of its orbitals, by direct minimisation, moves the atoms, and does some of its sums in a faster order.", "structures": "Relaxed in ωB97X-D3(BJ) and def2-TZVP (def2-SVP on C and H past 12 atoms), with core potentials beyond Kr, and with diffuse s and p functions for an anion. Differences of its forces gave the harmonic vibrations. Hirshfeld's charges and spins rest on spherical, spin-restricted Hartree–Fock atoms in their ground configurations, with fractional fillings.", "search": "A neutral's shapes, conformers and spins were searched with the learned potential OrbMol-v2, and then with DFT. Each ion was relaxed in its likely spins, first in def2-SVP, from the neutral's structure, from forms that the potential proposed and, with up to 8 atoms, from stretched and bent ones. NMe2⁺ also started with a hydrogen moved on to the radical's N, O or S. An ion is given in the lowest form that any start reached, even if its bonds changed. Other isomers weren't searched for, and may lie lower.", "energies": "Differences of single points on those structures, with all electrons and scalar relativity (X2C), in x2c-TZVPPall with diffuse s, p and d functions (on H, x2c-TZVPall with a diffuse s). Each electronic state is the lowest found in ωB97X-D3(BJ), and the other methods start from it. Open shells are unrestricted, and so is a singlet where that was found to lower it. The main method is ωB97M-V, whose VV10 term is added after convergence, and B2GP-PLYP is a double hybrid. Each species has the spin that is lowest in ωB97M-V, unless all three other functionals put another lower. PBE0, and r²SCAN more so, tend to spread a hole or an extra electron too widely, which makes such ions too stable. An anion counts only if it holds its electron, in ωB97M-V and at its own structure, since the energy of one that doesn't depends on the basis.", "shared_terms": "Every method's value includes the same spin–orbit shift, from two-component X2C with Boettger's screening, in a split-valence basis, with 30% exact and 70% non-collinear Slater exchange, whose spin part is scaled where a transition metal's spin would otherwise change. In tests that scaling itself lowered a state by up to 0.14 eV (2% of an ionisation energy), and which states had it isn't recorded. The shift can also miss much of a degenerate level's lowering, which matters most in small radicals of heavy metals. Adiabatic values and thresholds are for 0 K, with the same unscaled zero-point energies. Vertical ones have none. An affinity is positive where the anion lies below the neutral.", "neutrals_whose_search_was_refined_in_PBE0-D3(BJ)_in_dft": ["Hf(NMe2)3(O2CH)", "NMe2", "Hf(NMe2)3", "O2CH"]}, "checks_against_measurements": ["On 24 measured vertical ionisation energies of transition metals' compounds (d⁰ and d¹⁰ halides and oxides, metallocenes and two carbonyls), ωB97M-V is off by a mean of 0.22 eV (2.3%), which passes the limit of 5% that was set beforehand, as do its trends. It had no case like this one, so this counts as unchecked.", "On 23 measured adiabatic ionisation energies of transition metals' compounds (small oxides, carbonyls, Cp compounds and three monofluorides), ωB97M-V is off by a mean of 0.22 eV (2.9%), which passes the limit of 5% that was set beforehand, as do its trends. It had no case like this one, so this counts as unchecked.", "On 36 measured adiabatic electron affinities of transition metals' compounds (mostly oxides and carbonyls, with only two halides), ωB97M-V is off by a mean of 0.20 eV (9.8%), which passes the limit of 12% that was set beforehand, as do its trends. It had no case like this one, so this counts as unchecked.", "On 14 measured vertical detachment energies (two thirds of them of metal halides' closed-shell anions), ωB97M-V is off by a mean of 0.13 eV (2.7%), but that is too few to judge. It gave no value for 1 more. Its mean signed error is -2.0%, and its largest is 0.22 eV. Its differences between related molecules are 17% off, and 5 of the 5 that are clearly not zero have the right sign. The other methods' mean errors are PBE0-D3(BJ) 11.1% on 14, r²SCAN-D4 15.0% on 14, B2GP-PLYP-D3(BJ) 5.4% on 14, CCSD(T) 1.2% on 14.", "On 16 measured thresholds of dissociative ionisation (of halomethanes, three hydrides and three carbonyls), ωB97M-V is off by a mean of 0.25 eV (2.1%), which passes the limit of 3% that was set beforehand, as do its trends. It had no case like this one, so this counts as unchecked.", "Vertical affinities and the other thresholds have no check of their own."], "check_of_the_search": "120 of these molecules, of up to 25 atoms, were drawn at random and calculated again from other starts, with twice the search. Of 63 main-group ones, 59 kept their ionisation energies and adiabatic affinity within 0.05 eV (about 0.5% of an ionisation energy), and in 1 a value changed by over 0.2 eV or only one search found the ion. Of 57 with a transition metal, 54 kept their ionisation energies and adiabatic affinity within 0.05 eV (about 0.5% of an ionisation energy), and in none a value changed by over 0.2 eV or only one search found the ion.", "check_in_a_second_code": "Psi4 1.11 repeated ωB97M-V's single points for 56 small molecules drawn at random, from its own first guess and with no search for the electronic state. Of 99 adiabatic ionisation energies and affinities, 88 agree within 0.02 eV (about 0.2% of an ionisation energy, or 1% of an affinity), and 9 differ by over 0.1 eV. In 8 of those Psi4's total energies are the higher, as they would be if it stopped in a higher state. The median difference is 0.3 meV. ", "ionisation": {"vertical_ionisation_energy": {"eV": {"ωB97M-V": 7.74, "PBE0-D3(BJ)": 7.47, "r²SCAN-D4": 7.2, "B2GP-PLYP-D3(BJ)": 7.73}, "agreement": "They agree on its sign, and span 0.54 eV (7% of ωB97M-V's).", "of_which_eV": {"spin–orbit": 0.0}}, "adiabatic_ionisation_energy": {"eV": {"ωB97M-V": 6.96, "PBE0-D3(BJ)": 6.76, "r²SCAN-D4": 6.65, "B2GP-PLYP-D3(BJ)": 6.93}, "agreement": "They agree on its sign, and span 0.31 eV (4% of ωB97M-V's).", "of_which_eV": {"zero-point": -0.01, "spin–orbit": 0.01}}, "the_ion's_relaxation_from_the_neutral's_structure_in_ωB97M-V_eV": -0.78, "the_orbital_that_is_emptied_in_ωB97M-V": {"percent_on": {"N 2p": 68, "H 1s": 17, "Hf 5d": 9}, "rms_radius_Å": 1.6, "without_that_electron_it_is_a": "doublet"}}, "attachment": {"adiabatic_electron_affinity": {"eV": {"ωB97M-V": -0.15, "PBE0-D3(BJ)": -0.1, "r²SCAN-D4": 0.0, "B2GP-PLYP-D3(BJ)": -0.2}, "agreement": "They leave its sign open, as one is within 0.05 eV of zero, and span 0.20 eV (133% of ωB97M-V's).", "of_which_eV": {"zero-point": 0.13, "spin–orbit": -0.02}}, "anion's_vertical_detachment_energy": {"eV": {"ωB97M-V": 1.52, "PBE0-D3(BJ)": 1.58, "r²SCAN-D4": 1.55, "B2GP-PLYP-D3(BJ)": 1.45}, "agreement": "They agree on its sign, and span 0.13 eV (9% of ωB97M-V's).", "of_which_eV": {"spin–orbit": 0.0}}, "the_extra_electron's_orbital_in_the_relaxed_anion_in_ωB97M-V": {"percent_on": {"C 2p": 51, "O 2p": 28, "C 2s": 6, "Hf 5d": 5, "beyond the free atoms' filled and partly filled shells": 5}, "rms_radius_Å": 1.6, "without_that_electron_it_is_a": "singlet"}, "notes": ["At the neutral's structure, Hf(NMe2)3(O2CH)⁻ isn't bound in these calculations, so no vertical affinity is given.", "In ωB97M-V the anion lies above the neutral and a free electron, so it's at best metastable."]}, "breaking": {"a_threshold_is": "The least energy that an electron has to bring, for two parts at rest in their lowest forms. An ion can appear later than that, since no barrier or rate of breaking is calculated, and attachment happens only at the molecule's resonances, which aren't calculated either. A negative threshold means that the step gives out energy. To break a bond into neutrals or an ion pair, an electron usually has to excite the molecule first, which can take several eV more than the energy given. Only the breaks that are listed were calculated, and another, such as one within a ligand or the loss of H2 or HX, may need less.", "breaks": [{"parts": [{"species": "Hf(NMe2)2(O2CH)", "name": "bis(dimethylamido)(formato)hafnium", "spins": {"Hf(NMe2)2(O2CH)": "doublet", "Hf(NMe2)2(O2CH)⁺": "singlet", "Hf(NMe2)2(O2CH)⁻": "singlet"}, "in_ωB97M-V_eV": {"adiabatic ionisation energy": 5.04, "adiabatic electron affinity": 0.38}}, {"species": "NMe2", "name": "dimethylaminyl radical", "spins": {"NMe2": "doublet", "NMe2⁺": "singlet", "NMe2⁻": "singlet"}, "in_ωB97M-V_eV": {"adiabatic ionisation energy, to NMe2⁺ (rearranged)": 5.76, "adiabatic electron affinity": 0.47}, "notes": ["NMe2⁺ has 1 stretched or broken C–H bond (1.97 Å) and 1 new N–H contact at a bonding distance (1.02 Å).", "In the search's def2-SVP, the lowest form with the neutral's bonds is a triplet 3.2 eV higher, which may not be a minimum."]}], "thresholds": [{"bond dissociation energy at 0 K": "Hf(NMe2)3(O2CH) → Hf(NMe2)2(O2CH) + NMe2", "eV": {"ωB97M-V": 4.22, "PBE0-D3(BJ)": 4.05, "r²SCAN-D4": 3.97, "B2GP-PLYP-D3(BJ)": 4.29}, "agreement": "They agree on its sign, and span 0.32 eV (8% of ωB97M-V's).", "of_which_eV": {"zero-point": -0.12, "spin–orbit": 0.05}}, {"dissociative ionisation": "e⁻ + Hf(NMe2)3(O2CH) → Hf(NMe2)2(O2CH)⁺ + NMe2 + 2 e⁻", "eV": {"ωB97M-V": 9.26, "PBE0-D3(BJ)": 9.1, "r²SCAN-D4": 9.08, "B2GP-PLYP-D3(BJ)": 9.31}, "agreement": "They agree on its sign, and span 0.23 eV (2% of ωB97M-V's).", "of_which_eV": {"zero-point": -0.07, "spin–orbit": 0.03}, "dissociation_energy_of_Hf(NMe2)3(O2CH)⁺_into_these_in_ωB97M-V_eV": 2.3}, {"dissociative ionisation": "e⁻ + Hf(NMe2)3(O2CH) → Hf(NMe2)2(O2CH) + NMe2⁺ (rearranged) + 2 e⁻", "eV": {"ωB97M-V": 9.98, "PBE0-D3(BJ)": 9.94, "r²SCAN-D4": 9.96, "B2GP-PLYP-D3(BJ)": 10.02}, "agreement": "They agree on its sign, and span 0.08 eV (1% of ωB97M-V's).", "of_which_eV": {"zero-point": 0.03, "spin–orbit": 0.05}, "dissociation_energy_of_Hf(NMe2)3(O2CH)⁺_into_these_in_ωB97M-V_eV": 3.01}, {"dissociative attachment": "e⁻ + Hf(NMe2)3(O2CH) → Hf(NMe2)2(O2CH)⁻ + NMe2", "eV": {"ωB97M-V": 3.84, "PBE0-D3(BJ)": 3.74, "r²SCAN-D4": 3.68, "B2GP-PLYP-D3(BJ)": 3.87}, "agreement": "They agree on its sign, and span 0.19 eV (5% of ωB97M-V's).", "of_which_eV": {"zero-point": -0.19, "spin–orbit": 0.06}, "dissociation_energy_of_Hf(NMe2)3(O2CH)⁻_into_these_in_ωB97M-V_eV": 3.69}, {"dissociative attachment": "e⁻ + Hf(NMe2)3(O2CH) → Hf(NMe2)2(O2CH) + NMe2⁻", "eV": {"ωB97M-V": 3.75, "PBE0-D3(BJ)": 3.65, "r²SCAN-D4": 3.57, "B2GP-PLYP-D3(BJ)": 3.83}, "agreement": "They agree on its sign, and span 0.26 eV (7% of ωB97M-V's).", "of_which_eV": {"zero-point": -0.19, "spin–orbit": 0.05}, "dissociation_energy_of_Hf(NMe2)3(O2CH)⁻_into_these_in_ωB97M-V_eV": 3.61}, {"ion pair": "e⁻ + Hf(NMe2)3(O2CH) → Hf(NMe2)2(O2CH)⁺ + NMe2⁻ + e⁻", "eV": {"ωB97M-V": 8.8, "PBE0-D3(BJ)": 8.7, "r²SCAN-D4": 8.68, "B2GP-PLYP-D3(BJ)": 8.85}, "agreement": "They agree on its sign, and span 0.17 eV (2% of ωB97M-V's).", "of_which_eV": {"zero-point": -0.15, "spin–orbit": 0.03}}]}, {"parts": [{"species": "Hf(NMe2)3", "name": "tris(dimethylamido)hafnium", "spins": {"Hf(NMe2)3": "doublet", "Hf(NMe2)3⁺": "singlet", "Hf(NMe2)3⁻": "singlet"}, "in_ωB97M-V_eV": {"adiabatic ionisation energy": 5.23, "adiabatic electron affinity": 0.11}}, {"species": "O2CH", "name": "the neutral radical of the formato ligand", "spins": {"O2CH": "doublet", "O2CH⁺": "singlet", "O2CH⁻": "singlet"}, "in_ωB97M-V_eV": {"adiabatic ionisation energy, to O2CH⁺ (rearranged)": 7.45, "adiabatic electron affinity": 3.5}, "notes": ["O2CH⁺ has 1 stretched or broken C–H bond (1.91 Å) and 1 new O–H contact at a bonding distance (0.99 Å).", "In the search's def2-SVP, the lowest form with the neutral's bonds is a triplet 4.2 eV higher, which may not be a minimum."]}], "thresholds": [{"bond dissociation energy at 0 K": "Hf(NMe2)3(O2CH) → Hf(NMe2)3 + O2CH", "eV": {"ωB97M-V": 6.05, "PBE0-D3(BJ)": 5.69, "r²SCAN-D4": 5.6, "B2GP-PLYP-D3(BJ)": 6.16}, "agreement": "They agree on its sign, and span 0.56 eV (9% of ωB97M-V's).", "of_which_eV": {"zero-point": -0.17, "spin–orbit": 0.02}}, {"dissociative ionisation": "e⁻ + Hf(NMe2)3(O2CH) → Hf(NMe2)3⁺ + O2CH + 2 e⁻", "eV": {"ωB97M-V": 11.28, "PBE0-D3(BJ)": 10.92, "r²SCAN-D4": 10.85, "B2GP-PLYP-D3(BJ)": 11.33}, "agreement": "They agree on its sign, and span 0.48 eV (4% of ωB97M-V's).", "of_which_eV": {"zero-point": -0.1, "spin–orbit": -0.01}, "dissociation_energy_of_Hf(NMe2)3(O2CH)⁺_into_these_in_ωB97M-V_eV": 4.32}, {"dissociative ionisation": "e⁻ + Hf(NMe2)3(O2CH) → Hf(NMe2)3 + O2CH⁺ (rearranged) + 2 e⁻", "eV": {"ωB97M-V": 13.5, "PBE0-D3(BJ)": 13.34, "r²SCAN-D4": 13.4, "B2GP-PLYP-D3(BJ)": 13.51}, "agreement": "They agree on its sign, and span 0.17 eV (1% of ωB97M-V's).", "of_which_eV": {"zero-point": -0.07, "spin–orbit": 0.02}, "dissociation_energy_of_Hf(NMe2)3(O2CH)⁺_into_these_in_ωB97M-V_eV": 6.53}, {"dissociative attachment": "e⁻ + Hf(NMe2)3(O2CH) → Hf(NMe2)3⁻ + O2CH", "eV": {"ωB97M-V": 5.94, "PBE0-D3(BJ)": 5.58, "r²SCAN-D4": 5.52, "B2GP-PLYP-D3(BJ)": 5.95}, "agreement": "They agree on its sign, and span 0.43 eV (7% of ωB97M-V's).", "of_which_eV": {"zero-point": -0.26, "spin–orbit": 0.04}, "dissociation_energy_of_Hf(NMe2)3(O2CH)⁻_into_these_in_ωB97M-V_eV": 5.79}, {"dissociative attachment": "e⁻ + Hf(NMe2)3(O2CH) → Hf(NMe2)3 + O2CH⁻", "eV": {"ωB97M-V": 2.55, "PBE0-D3(BJ)": 2.35, "r²SCAN-D4": 2.39, "B2GP-PLYP-D3(BJ)": 2.55}, "agreement": "They agree on its sign, and span 0.20 eV (8% of ωB97M-V's).", "of_which_eV": {"zero-point": -0.11, "spin–orbit": 0.02}, "dissociation_energy_of_Hf(NMe2)3(O2CH)⁻_into_these_in_ωB97M-V_eV": 2.41}, {"ion pair": "e⁻ + Hf(NMe2)3(O2CH) → Hf(NMe2)3⁺ + O2CH⁻ + e⁻", "eV": {"ωB97M-V": 7.78, "PBE0-D3(BJ)": 7.59, "r²SCAN-D4": 7.64, "B2GP-PLYP-D3(BJ)": 7.72}, "agreement": "They agree on its sign, and span 0.19 eV (2% of ωB97M-V's).", "of_which_eV": {"zero-point": -0.04, "spin–orbit": -0.01}}]}], "notes": ["In ωB97M-V the lowest dissociative ionisation here is e⁻ + Hf(NMe2)3(O2CH) → Hf(NMe2)2(O2CH)⁺ + NMe2 + 2 e⁻, at 9.26 eV. It's the lowest in the other methods too.", "In ωB97M-V the lowest dissociative attachment here is e⁻ + Hf(NMe2)3(O2CH) → Hf(NMe2)3 + O2CH⁻, at 2.55 eV. It's the lowest in the other methods too."]}, "structures": [{"species": "Hf(NMe2)3(O2CH)", "spin": "singlet", "in_ωB97X-D3(BJ)": {"parts": [{"part": "Hf", "count": 1, "Hirshfeld_charge_e": 0.7}, {"part": "NMe2", "count": 1, "distances_Å": {"Hf–N": 2.038}, "Hirshfeld_charge_e": -0.17}, {"part": "NMe2", "count": 1, "distances_Å": {"Hf–N": 2.019}, "Hirshfeld_charge_e": -0.12}, {"part": "NMe2", "count": 1, "distances_Å": {"Hf–N": 2.026}, "Hirshfeld_charge_e": -0.15}, {"part": "O2CH", "count": 1, "distances_Å": {"Hf–O": [2.264, 2.33]}, "Hirshfeld_charge_e": -0.26}], "angles_degrees": {"N–Hf–N": [102, 103, 110], "N–Hf–O": [90, 95, 97, 117, 127, 147], "O–Hf–O": [57]}, "zero_point_energy_eV": 7.338, "atoms_Å": "Hf 0.000 0.000 0.000; C -0.542 -3.014 -0.784; N -0.663 -1.921 0.156; C -1.422 -2.288 1.337; H -1.533 -3.370 -1.133; H 0.038 -2.699 -1.665; H -0.024 -3.885 -0.334; H -1.497 -1.438 2.037; H -0.948 -3.127 1.884; H -2.458 -2.593 1.089; C 2.050 0.065 -2.487; N 0.743 0.038 -1.877; C -0.355 0.129 -2.819; H 2.200 -0.791 -3.175; H 2.830 0.012 -1.712; H 2.214 0.991 -3.073; H -1.330 0.113 -2.285; H -0.380 -0.723 -3.526; H -0.332 1.067 -3.408; C 2.334 1.283 1.344; N 1.513 0.083 1.346; C 1.966 -0.906 2.301; H 1.972 2.004 0.592; H 3.390 1.052 1.105; H 2.317 1.797 2.324; H 3.007 -1.223 2.095; H 1.327 -1.801 2.257; H 1.941 -0.515 3.338; O -2.013 0.770 0.693; C -1.683 1.978 0.494; O -0.549 2.264 0.033; H -2.408 2.783 0.729"}}, {"species": "Hf(NMe2)3(O2CH)⁺", "spin": "doublet", "⟨S²⟩_in_ωB97M-V": 0.76, "starts_relaxed": {"by the learned potential": 36, "by DFT": 3}, "in_ωB97X-D3(BJ)": {"parts": [{"part": "Hf", "count": 1, "Hirshfeld_charge_e": 0.76, "Hirshfeld_spin": -0.01}, {"part": "NMe2", "count": 1, "distances_Å": {"Hf–N": 2.256}, "Hirshfeld_charge_e": 0.37, "Hirshfeld_spin": 0.92}, {"part": "NMe2", "count": 2, "distances_Å": {"Hf–N": 1.986}, "Hirshfeld_charge_e": 0.01, "Hirshfeld_spin": 0.04}, {"part": "O2CH", "count": 1, "distances_Å": {"Hf–O": [2.206, 2.211]}, "Hirshfeld_charge_e": -0.14, "Hirshfeld_spin": 0.0}], "angles_degrees": {"N–Hf–N": [95, 116], "N–Hf–O": [83, 104, 122, 143], "O–Hf–O": [59]}, "zero_point_energy_eV": 7.33, "atoms_Å": "Hf 0.000 0.000 0.000; C -1.662 -2.910 0.093; N -0.439 -2.205 -0.186; C 0.652 -3.034 -0.635; H -1.486 -3.644 0.902; H -2.456 -2.216 0.391; H -1.974 -3.487 -0.797; H 1.556 -2.437 -0.816; H 0.368 -3.554 -1.568; H 0.872 -3.809 0.121; C -0.616 0.521 -2.724; N 0.552 0.239 -1.892; C 1.809 0.238 -2.620; H -0.563 1.525 -3.176; H -1.546 0.486 -2.119; H -0.733 -0.225 -3.529; H 2.649 0.035 -1.940; H 1.992 1.215 -3.099; H 1.811 -0.534 -3.410; C 2.928 -0.316 1.229; N 1.481 -0.220 1.305; C 0.954 -0.251 2.667; H 3.263 -0.274 0.182; H 3.288 -1.264 1.668; H 3.411 0.515 1.772; H 1.222 -1.187 3.187; H -0.155 -0.196 2.660; H 1.315 0.603 3.265; O -0.916 1.931 0.546; C -2.023 1.371 0.786; O -2.116 0.110 0.632; H -2.895 1.959 1.124"}}, {"species": "Hf(NMe2)3(O2CH)⁻", "spin": "doublet", "⟨S²⟩_in_ωB97M-V": 0.75, "starts_relaxed": {"by the learned potential": 36, "by DFT": 3}, "in_ωB97X-D3(BJ)": {"parts": [{"part": "Hf", "count": 1, "Hirshfeld_charge_e": 0.74, "Hirshfeld_spin": 0.07}, {"part": "NMe2", "count": 1, "distances_Å": {"Hf–N": 2.101}, "Hirshfeld_charge_e": -0.32, "Hirshfeld_spin": 0.0}, {"part": "NMe2", "count": 1, "distances_Å": {"Hf–N": 2.109}, "Hirshfeld_charge_e": -0.34, "Hirshfeld_spin": 0.0}, {"part": "NMe2", "count": 1, "distances_Å": {"Hf–N": 2.081}, "Hirshfeld_charge_e": -0.29, "Hirshfeld_spin": 0.01}, {"part": "O2CH", "count": 1, "distances_Å": {"Hf–O": [2.096, 2.115]}, "Hirshfeld_charge_e": -0.8, "Hirshfeld_spin": 0.91}], "angles_degrees": {"N–Hf–N": [94, 103, 107], "N–Hf–O": [87, 97, 102, 114, 141, 145], "O–Hf–O": [64]}, "zero_point_energy_eV": 7.21, "atoms_Å": "Hf 0.000 0.000 0.000; C -2.774 -1.143 1.217; N -2.032 -0.511 0.161; C -2.895 0.035 -0.862; H -3.373 -2.010 0.853; H -2.089 -1.511 1.997; H -3.496 -0.448 1.704; H -2.302 0.543 -1.642; H -3.607 0.790 -0.461; H -3.502 -0.752 -1.364; C 0.315 -2.774 1.264; N 0.619 -1.380 1.470; C 1.415 -1.171 2.650; H -0.296 -2.915 0.356; H -0.260 -3.218 2.110; H 1.232 -3.396 1.144; H 1.682 -0.107 2.738; H 2.363 -1.755 2.626; H 0.882 -1.478 3.580; C -0.013 -1.919 -2.531; N 0.546 -0.783 -1.849; C 1.604 -0.142 -2.593; H 0.729 -2.736 -2.684; H -0.856 -2.337 -1.957; H -0.402 -1.652 -3.540; H 1.257 0.214 -3.589; H 1.982 0.740 -2.048; H 2.468 -0.820 -2.773; O 1.423 1.329 0.827; C 0.838 2.407 0.233; O -0.292 2.029 -0.437; H 0.756 3.329 0.851"}}], "run_times": ["ωB97X-D3(BJ) relaxations of a neutral species, with its vibrations, and its single points in four functionals and with spin–orbit coupling, and its ions at that structure, its Hartree–Fock orbitals and its dipole in small fields, in PySCF, 3 runs (23 to 32 atoms): 2,629 to 3,734 s each on 16 vCPUs (AMD EPYC, Intel Xeon).", "search over the ions' shapes, conformers and spins, with the learned potential OrbMol-v2, 5 runs (4 to 32 atoms): 30 to 483 s each on 4 vCPUs (AMD EPYC).", "ωB97X-D3(BJ) relaxations of a cation, with its vibrations, and its single points in four functionals and with spin–orbit coupling, in PySCF, 3 runs (23 to 32 atoms): 1,417 to 4,168 s each on 16 vCPUs (AMD EPYC, Intel Xeon).", "ωB97X-D3(BJ) relaxations of an anion, with its vibrations, and its single points in four functionals and with spin–orbit coupling, in PySCF, 3 runs (23 to 32 atoms): 2,866 to 6,098 s each on 16 vCPUs (AMD EPYC, Intel Xeon).", "search over shapes, conformers and spins, with the learned potential OrbMol-v2 (23 atoms): 78 s on 4 vCPUs (AMD EPYC).", "ωB97X-D3(BJ) relaxations of a neutral species, with its vibrations, and its single points in four functionals and with spin–orbit coupling, and its ions at that structure, its Hartree–Fock orbitals and its dipole in small fields, in PySCF, 2 runs (4 to 9 atoms): 156 to 333 s each on 4 vCPUs (AMD EPYC).", "ωB97X-D3(BJ) relaxations of a cation, with its vibrations, and its single points in four functionals and with spin–orbit coupling, in PySCF, 2 runs (4 to 9 atoms): 100 to 185 s each on 4 vCPUs (AMD EPYC, Intel Xeon).", "ωB97X-D3(BJ) relaxations of an anion, with its vibrations, and its single points in four functionals and with spin–orbit coupling, in PySCF, 2 runs (4 to 9 atoms): 104 to 236 s each on 4 vCPUs (AMD EPYC)."]}